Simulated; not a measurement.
{"formula": "Sc2NiSi", "space_group": "P2_1/m", "property": "orbital make-up of the electronic states", "method": {"name": "r²SCAN, with Löwdin's projections of the states", "program": "our DFT code", "known_error": "In our tests on 61 crystals, our DFT code and VASP agreed within 0.05 eV on a centre and 1 point on a share nine times in ten, but another choice of orbitals often changes a share by 10 to 60% of itself, and typically moves a centre by 0.1 eV, or by 0.3 for an early metal's d and 0.7 for a metal's p."}, "notes": ["Our DFT code projects the states on free atoms' orbitals, made orthogonal by Löwdin's method, and our own script averages over energy, so counts and shares are approximate.", "A shell's centre is the mean energy of the middle 80% of its filled states, over all its element's atoms, and its marks are the means around their 10% and 90% points. Its count includes its share of the bonds, so a formally empty shell has one too.", "Energies are from the Fermi level, and states are counted down to −12 eV, or −17 for Sc 3d and Si 3p. A shell may have gaps between its marks, so its centre is a mean and needn't be a level. Weight in a distant band can pull a mark far out, and the centre too.", "Densities of states are of both spins, and are converged to about 5%, except beside narrow peaks and in dips. Those at the Fermi level are averaged over about 0.1 eV, so beside a steep edge they take in its tail.", "The rest of the states lies in shells that aren't named, such as most elements' outer s, or in no orbital, as between the atoms. Most metals' empty p shells aren't projected on, so their neighbours' counts and shares take in part of that weight.", "The d shell of Sc is wide enough to take in part of the neighbours' states, so its weight in the filled states and at the Fermi level can be too high."], "values": {"filled_shells": {"Sc 3d": {"electrons_per_atom": 1.8, "centre_eV": -1.91, "lower_mark_eV": -4.9, "upper_mark_eV": -0.5}, "Ni 3d": {"electrons_per_atom": 8.9, "centre_eV": -2.13, "lower_mark_eV": -3.1, "upper_mark_eV": -1.1}, "Si 3p": {"electrons_per_atom": 3.5, "centre_eV": -2.73, "lower_mark_eV": -4.6, "upper_mark_eV": -0.7}}, "states_at_the_fermi_level_per_eV_per_atom": 0.19, "mean_states_per_eV_per_atom_in_ranges_from_the_fermi_level": {"−1.5 to 0 eV": 0.79, "−0.3 to 0 eV": 0.32, "0 to 0.3 eV": 0.47, "0 to 1.5 eV": 0.83}, "shares_at_the_fermi_level_percent": {"Sc 3d": 54, "Si 3p": 16, "Ni 3d": 14, "the rest": 15}, "states_at_the_fermi_level_per_eV_per_atom_of_its_element": {"Sc 3d": 0.21, "Ni 3d": 0.11, "Si 3p": 0.13}}, "structure": {"cell": {"a": 5.376, "b": 3.959, "c": 7.006, "beta": 110.23}, "sites": [["Sc", "2e", 0.2094, 0.25, 0.4419], ["Sc", "2e", 0.2235, 0.25, 0.9134], ["Ni", "2e", 0.6183, 0.25, 0.285], ["Si", "2e", 0.6605, 0.25, 0.7863]], "relaxed_in": "r²SCAN", "starting_structure": "a calculated one from the Alexandria database"}, "ground_state": {"method": "r²SCAN", "program": "our DFT code", "energy_above_hull_meV_per_atom": 33, "magnetic_order": "none"}, "notes_on_the_results": {"notes": ["Within 1.5 eV of the Fermi level the density of states, per eV and atom and averaged over about 0.1 eV, is highest (1.13) at −0.95 eV. It stays above half of that from −1.48 to −0.33 eV. Within 1.5 eV of the Fermi level it is lowest (0.18) at −0.05 eV."]}, "run_times": {"this_property": ["Our DFT code, r²SCAN single point with density of states (8 atoms, 378 k-points, 2,210-point k-mesh for the density of states): 36 s on 16 vCPUs (AMD EPYC)."]}}